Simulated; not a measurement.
{"formula": "Sr6AlSi2", "space_group": "C2/m", "property": "a calculation that gave no result", "of": {"calculation": "the analysis of the shells"}, "method": {"name": "the analysis of the shells, for the crystal as relaxed in r²SCAN", "program": "dft"}, "caution": "The crystal's structure or ground state is in some doubt; see the notes after the results.", "structure": {"cell": {"a": 15.711, "b": 10.58, "c": 31.278, "beta": 93.27}, "sites": [["Sr", "4i", 0.018, 0, 0.3897], ["Sr", "4i", 0.0235, 0, 0.8919], ["Sr", "4i", 0.2182, 0, 0.9851], ["Sr", "4i", 0.2188, 0, 0.4923], ["Sr", "4i", 0.2719, 0, 0.267], ["Sr", "4i", 0.2897, 0, 0.7598], ["Sr", "4i", 0.4642, 0, 0.8615], ["Sr", "4i", 0.4816, 0, 0.3586], ["Sr", "8j", 0.089, 0.21, 0.7947], ["Sr", "8j", 0.0895, 0.2284, 0.2954], ["Sr", "8j", 0.0907, 0.2717, 0.0433], ["Sr", "8j", 0.092, 0.2837, 0.5461], ["Sr", "8j", 0.1623, 0.1912, 0.6691], ["Sr", "8j", 0.1621, 0.3054, 0.4186], ["Sr", "8j", 0.1653, 0.3248, 0.9143], ["Sr", "8j", 0.1736, 0.1759, 0.167], ["Al", "2a", 0, 0, 0], ["Al", "2c", 0, 0, 0.5], ["Al", "4i", 0.2429, 0, 0.8712], ["Al", "4i", 0.2518, 0, 0.3781], ["Al", "4i", 0.4787, 0, 0.2424], ["Si", "4i", 0.0463, 0, 0.7213], ["Si", "4i", 0.06, 0, 0.2248], ["Si", "4i", 0.1638, 0, 0.0803], ["Si", "4i", 0.1882, 0, 0.5941], ["Si", "4i", 0.3143, 0, 0.6568], ["Si", "4i", 0.3545, 0, 0.1773], ["Si", "4i", 0.4469, 0, 0.527], ["Si", "4i", 0.4482, 0, 0.0269]], "relaxed_in": "r²SCAN", "starting_structure": "a calculated one from the Alexandria database"}, "ground_state": {"method": "r²SCAN", "program": "dft", "energy_above_hull_meV_per_atom": 68, "magnetic_order": "ferrimagnetic"}, "notes_on_the_results": {"notes": ["The DFT code has no result, since this run didn't finish.", "The remaining notes are on the crystal's structure and ground state.", "The crystal's relaxation began in space group Immm with 18 atoms in the primitive cell, and didn't keep that symmetry.", "DFT often gives a metal weak moments that the real one lacks, so this one's may not be real."]}, "run_times": {"this_calculation": ["r²SCAN single point with density of states, with its SCF unconverged, 2 runs (72 atoms, 48 k-points, 192-point k-mesh for the density of states, spin-polarised): 24 to 68 min each on 32 vCPUs (AMD EPYC).", "r²SCAN single point with density of states, out of memory (72 atoms, 48 k-points, 192-point k-mesh for the density of states, spin-polarised): 4 s on 32 vCPUs (AMD EPYC).", "Together these used 49 vCPU-hours."]}}